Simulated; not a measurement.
{"formula": "Ti2AlN", "space_group": "P6_3/mmc", "property": "sound speeds, the Debye temperature, and rough estimates of the thermal conductivity", "method": {"name": "Christoffel's equation for sound, starting from the crystal as relaxed in r²SCAN+rVV10", "program": "dft", "run_in": "r²SCAN+rVV10", "by_quantity": ["Debye temperature, longitudinal speed of sound, transverse speed of sound: r²SCAN+rVV10, from the elastic constants"], "in_general": "The elastic constants, from strained cells in the ground state's own method, give the speeds and the Debye temperature. Cahill's model gives the conductivity of a glass, and Slack's formula a rough one for the crystal, with no scattering calculated and the anharmonicity guessed from Poisson's ratio. In our test on 51 measured crystals, with r²SCAN's elastic constants, Slack's was typically off by a factor of 2.6, either way. The ground state's own program gives the stresses. Our own scripts fit the elastic constants to them, and apply the published formulas."}, "values": {"longitudinal_sound_speed_of_a_polycrystal_in_km/s": 8.91, "shear_sound_speed_of_a_polycrystal_in_km/s": 5.5, "Debye_mean_of_the_sound_speeds_in_km/s": 6.06, "highest_sound_speed_in_any_direction_in_km/s": 9.02, "lowest_sound_speed_in_any_direction_in_km/s": 5.18, "acoustic_impedance_of_a_polycrystal_in_MRayl": 38.9, "Debye_temperature_from_the_elastic_constants_in_K": 768, "least_lattice_thermal_conductivity_at_300_K_by_Cahill's_model_in_W/(m_K)": 1.44, "lattice_thermal_conductivity_at_300_K_by_Slack's_formula_in_W/(m_K)": null}, "structure": {"cell": {"a": 2.97, "c": 13.601}, "sites": [["Ti", "4f", "1/3", "2/3", 0.5857], ["Al", "2c", "1/3", "2/3", 0.25], ["N", "2a", 0, 0, 0]], "relaxed_in": "r²SCAN+rVV10", "starting_structure": "a calculated one from the Materials Project"}, "notes_on_the_results": {"notes": ["Sound, from the elastic constants by the DFT code's r²SCAN+rVV10: in a polycrystal 8.91 km/s lengthwise and 5.50 in shear, from a bulk modulus of 170 GPa, a shear modulus of 132 GPa and a density of 4.37 g/cm³. Its acoustic impedance is 38.9 MRayl.", "The three waves' speeds in km/s are 8.88, 5.67 and 5.57 along a; 8.50, 5.67 and 5.67 along c. Over all directions they range from 5.18 to 9.02.", "Debye temperature: 768 K, from a mean speed of 6.06 km/s, which is over the single crystal's directions and weights the slowest waves most.", "Cahill's model gives 1.44 W/(m K) at 300 K for the conductivity that its lattice would have as a glass, which is roughly the least that it could have.", "In r²SCAN+rVV10 it is a metal, whose electrons carry and scatter heat, so Slack's estimate is left out."]}, "run_times": {"this_calculation": ["r²SCAN+rVV10 relaxation in a fixed cell for the elastic constants, 4 runs (8 atoms, 2,645 k-points): from 10 s (3 steps) to 51 s (5 steps) on 16 vCPUs (AMD EPYC), summing to 2.1 min."]}}